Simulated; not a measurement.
{"formula": "RbOs2O6", "space_group": "Fd-3m", "property": "sound speeds, the Debye temperature, and rough estimates of the thermal conductivity", "method": {"name": "Christoffel's equation for sound, starting from the crystal as relaxed in BLYP", "program": "dft", "run_in": "BLYP", "by_quantity": ["Debye temperature, longitudinal speed of sound, transverse speed of sound: BLYP, from the elastic constants"], "in_general": "The elastic constants, from strained cells in the ground state's own method, give the speeds and the Debye temperature. Cahill's model gives the conductivity of a glass, and Slack's formula a rough one for the crystal, with no scattering calculated and the anharmonicity guessed from Poisson's ratio. In our test on 51 measured crystals, with r²SCAN's elastic constants, Slack's was typically off by a factor of 2.6, either way. The ground state's own program gives the stresses. Our own scripts fit the elastic constants to them, and apply the published formulas."}, "values": {"longitudinal_sound_speed_of_a_polycrystal_in_km/s": 5.78, "shear_sound_speed_of_a_polycrystal_in_km/s": 3.38, "Debye_mean_of_the_sound_speeds_in_km/s": 3.74, "highest_sound_speed_in_any_direction_in_km/s": 5.95, "lowest_sound_speed_in_any_direction_in_km/s": 3.07, "acoustic_impedance_of_a_polycrystal_in_MRayl": 39.3, "Debye_temperature_from_the_elastic_constants_in_K": 450, "least_lattice_thermal_conductivity_at_300_K_by_Cahill's_model_in_W/(m_K)": 0.99, "lattice_thermal_conductivity_at_300_K_by_Slack's_formula_in_W/(m_K)": null}, "structure": {"origin_choice": 2, "cell": {"a": 10.309}, "sites": [["Rb", "8a", 0.125, 0.125, 0.125], ["Os", "16d", 0.5, 0.5, 0.5], ["O", "48f", 0.4355, 0.125, 0.125]], "relaxed_in": "BLYP", "starting_structure": "a measured one from the Crystallography Open Database"}, "notes_on_the_results": {"notes": ["Sound, from the elastic constants by the DFT code's BLYP: in a polycrystal 5.78 km/s lengthwise and 3.38 in shear, from a bulk modulus of 123 GPa, a shear modulus of 78.0 GPa and a density of 6.81 g/cm³. Its acoustic impedance is 39.3 MRayl.", "The three waves' speeds in km/s are 5.54, 3.61 and 3.61 along a. Over all directions they range from 3.07 to 5.95.", "Debye temperature: 450 K, from a mean speed of 3.74 km/s, which is over the single crystal's directions and weights the slowest waves most.", "Cahill's model gives 0.99 W/(m K) at 300 K for the conductivity that its lattice would have as a glass, which is roughly the least that it could have.", "In BLYP it is a metal, whose electrons carry and scatter heat, so Slack's estimate is left out."]}, "run_times": {"this_calculation": ["BLYP relaxation in a fixed cell for the elastic constants, 2 runs (18 atoms, 10×10×10 k-mesh, 5 steps): 51 s to 1.9 min each on 16 vCPUs."]}}